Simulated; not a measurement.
{"what": "Modifying a surface, as before an etch: added I, on bare Ir(111)", "coverage": "1 I atom in the cell, which is 1.3 per nm², or 1/12 for each (1×1) cell of the unreconstructed face", "series": "The coverage changes, through 1, 3, 4, 6 and 9 in the cell.", "method": "Plane-wave PAW DFT in our DFT code, with a smooth cutoff centred on 570 eV, a shifted 4×4 mesh, a dipole correction, and Gaussian smearing of 0.2 eV, extrapolated to zero. Slabs and gases were relaxed in r²SCAN+rVV10. RPBE and rev-vdW-DF2 are single points on the r²SCAN+rVV10 structures and lattice, and of those only rev-vdW-DF2 has dispersion. The cell keeps the untreated lattice, so a modified layer can be strained. Energies have no zero-point, thermal or spin–orbit terms, and none is a barrier. Each slab's energy had a search for lower electronic states, spin-polarised ones included. Each gas is the lowest of a few shapes, in each functional's own lowest spin, which needn't be the measured ground state.", "starting_surface": "Ir₆₀, over 76.4 Å². The slab was cut from the bulk crystal, with 5 atomic layers. The lowest 2 are held at the bulk's places.", "search": "Basin hopping with short anneals, on the learned potentials PET-MAD-XS and PET-MAD-S (1.6), which have no spin, tried 7,743 structures, with the added atoms on the surface, in its bonds and beneath it. The lowest structures with other added elements were also tried here, first on a learned potential. The surface's own atoms could move, but none was added or lost. A structure didn't count if a molecule had come off, if two like added atoms had bonded, if one lay among the held atoms, or if it stood over 6 Å above the starting top. DFT calculated 3 of them and relaxed 2, with PET-MAD-S choosing the optimiser's steps. DFT ranked them without spin, apart from the few that had a search for lower states. The lowest in this cell needn't be the real surface's form, nor one that it can reach.", "known_errors": "This kind's check against measurements passed for structures, and missed for energies and levels. In r²SCAN+rVV10, 25 bond lengths of adatoms on metals, Si and Ge were off by a mean 1.3% (0.03 Å), and the commonest site was right in all 30 layers, though for I on Ni(100) the lowest structure was a rebuilt one, and not the measured overlayer. It overbound H, O, Cl and I on metals by a mean 12% of the bond to the free atom (0.41 eV in 14 cases, against a mark of 8%), and by 28% in the four with a halogen. On those 14, rev-vdW-DF2 erred by 12% and RPBE by 5%. They take the lowest calculated coverage, which can be below the measured one. In r²SCAN+rVV10, eight changes of a work function, ionisation energy or electron affinity were off by a mean 38% (0.51 eV, against a mark of 25%), and 11 of 12 measured signs were right. The largest error was 87% (2.6 eV), for O on diamond, where the search found a rebuilt layer that the real surface needn't have. Against nine measured enthalpies of reactions among main-group gases, the bare electronic energies were off by a mean 2% (0.16 eV) in r²SCAN+rVV10, 8% in RPBE, 5% in rev-vdW-DF2 and 2% in HSE06. Against four of tungsten's fluorides, which also lack spin–orbit coupling, r²SCAN+rVV10 overbound by a mean 7% (0.9 eV). Removal energies haven't been checked against measurements, and aren't etch rates. They can jump by several eV between coverages, with how well the hole heals. Of about 1,600 whose remaining atoms another calculation also reached, a fifth were over 10% lower with the rest in its lowest known form. RPBE's removal energies can be far below the others'. In one test each on Si, TiN and HfO₂, relaxing the slabs in RPBE at its own volume raised them by 1, 5 and 19% (up to 0.65 eV), which closed under a fifth of that difference. A second search, twice as hard and from another seed, ended over 0.05 eV a cell above or below the first in 3 of 78 plain overlayers, and in 33 of 76 rebuilt layers. Those 33 differed by a median 3% of the mean reaction energy (0.04 eV), and four by over 10%. On the same structures and one k-point, VASP differed from our DFT code by a mean 0.7% in both 173 reaction energies (0.01 eV) and 100 removal energies (0.03 eV).", "lowest_structure_in_r²SCAN+rVV10": "The added atoms lie on the surface, and break none of its back bonds.", "reaction_energies_eV (negative is downhill)": [{"reaction": "1/2 I₂(g) → I(surface)", "mean_from_the_starting_surface": {"r²SCAN+rVV10": -2.29, "RPBE": -1.34, "rev-vdW-DF2": -1.98}, "methods_on_its_sign": "they agree"}, {"reaction": "I(g) → I(surface)", "mean_from_the_starting_surface": {"r²SCAN+rVV10": -3.33, "RPBE": -2.33, "rev-vdW-DF2": -3.1}, "methods_on_its_sign": "they agree"}, {"reaction": "HI(g) → I(surface) + 1/2 H₂(g)", "mean_from_the_starting_surface": {"r²SCAN+rVV10": -2.24, "RPBE": -1.3, "rev-vdW-DF2": -1.98}, "methods_on_its_sign": "they agree"}], "taking_off_an_atom": {"about": "The energy to take one atom of the surface into the gas, alone or with ligands from within 5 Å. PET-MAD-S ranked up to 12 unlike atoms that have enough within that reach, mostly with only their own and the nearest others, and DFT relaxed what the easiest of those left behind. That had no further search, so each value is an upper bound on its reaction's energy in this cell. A lone atom was taken from a modified site. Bonds and moves are net changes, since a like atom can drop into the hole. Only these products were tried.", "from_this_surface": [{"leaves_as": "Ir(g)", "its_unpaired_electrons_in_r²SCAN+rVV10": 3, "energy_eV": {"r²SCAN+rVV10": 9.13, "RPBE": 7.73, "rev-vdW-DF2": 9.1}, "methods_on_the_sign": "they agree", "bonds_cut": {"Ir–Ir": 9, "Ir–I": 1}, "atoms_tried": 1, "largest_move_of_the_rest_Å": 0.1}], "from_the_starting_surface": [{"leaves_as": "Ir(g)", "its_unpaired_electrons_in_r²SCAN+rVV10": 3, "energy_eV": {"r²SCAN+rVV10": 9.39, "RPBE": 8.04, "rev-vdW-DF2": 9.35}, "methods_on_the_sign": "they agree", "bonds_cut": {"Ir–Ir": 9}, "atoms_tried": 1, "largest_move_of_the_rest_Å": 0.05}]}, "the_modified_layer": {"about": "All in r²SCAN+rVV10, as means over each group. For the surface's own atoms, two numbers are the values before and after the modification. Bonds are judged by distance. A back bond joins two of the starting surface's atoms, other than H and terminal groups, and counts as broken once it's 25% longer or another atom has gone into it. ICOHP (more negative for a stronger covalent bond, and not a bond energy) and the bond order ICOBI come from our DFT code's own, still provisional projection, and compare only between bonds of the same elements. Bader's charges are left out where their basins are in doubt. Löwdin's depend on the projection, and show only trends.", "added_atoms": [{"atoms": "1 I, bonded to 3 Ir, in an fcc hollow", "height_over_those_Å": 2.15, "Bader_charge_e": 0.04, "Löwdin_charge_e": 0.14, "I–Ir": {"length_Å": 2.697, "ICOHP_eV": -1.9, "ICOBI": 0.33}}], "lowest_and_highest_added_atom_over_the_starting_top_Å": [2.18, 2.18], "mean_distance_to_the_nearest_like_added_atom_Å": {"I": 9.39}, "the_surface's_atoms": [{"atoms": "3 Ir, bonded to 1 I of the added atoms", "rise_Å": 0.03, "Bader_charge_e": [-0.07, -0.06], "change_of_Löwdin_charge_e": 0.01, "back_bonds_an_atom": {"before": 9.0, "kept": 9.0}, "kept_back_bonds": {"to": "Ir", "length_Å": [2.699, 2.726], "ICOHP_eV": [-1.53, -1.44], "ICOBI": [0.277, 0.253]}}], "broken_back_bonds_in_the_cell": 0}, "levels_eV": {"work_function_before_and_after": {"r²SCAN+rVV10": [5.65, 4.91], "RPBE": [5.36, 4.64], "rev-vdW-DF2": [5.77, 5.0]}, "its_change": {"r²SCAN+rVV10": -0.74, "RPBE": -0.72, "rev-vdW-DF2": -0.77}}, "other_structures": {"others_that_r²SCAN+rVV10_relaxed_to_within_0.01_to_0.2_eV_a_cell": 1, "some_with_other_sites_or_bonds (which needn't be the next lowest)": [{"r²SCAN+rVV10_energy_above_this_one_eV_a_cell": 0.11, "added_atoms": "1 I bonded to 3 Ir, in an hcp hollow. Broken bonds of the surface's own: 0."}]}, "structure": {"about": "Relaxed in r²SCAN+rVV10, in Cartesian Å, and without its 36 deepest atoms.", "cell": [[9.391, 0.0, 0.0], [-4.695, 8.133, 0.0], [0.0, 0.0, 28.0]], "added": ["I 0.00 5.42 12.98"], "others": ["Ir -0.81 6.83 10.82", "Ir 1.62 5.42 10.82", "Ir -0.81 4.01 10.82", "Ir 3.92 4.05 10.79", "Ir 1.55 0.00 10.79", "Ir 3.92 1.37 10.79", "Ir 3.92 6.79 10.79", "Ir 8.61 1.34 10.79", "Ir 6.24 2.71 10.79", "Ir 6.28 0.04 10.79", "Ir 6.22 5.42 10.79", "Ir 1.59 2.68 10.79", "Ir -1.56 2.72 8.65", "Ir -1.56 8.12 8.65", "Ir 3.12 5.42 8.65", "Ir -1.56 5.42 8.63", "Ir 0.78 4.07 8.63", "Ir 0.78 6.78 8.63", "Ir 7.82 0.00 8.62", "Ir 5.48 1.35 8.62", "Ir 5.48 6.77 8.62", "Ir 0.79 1.36 8.62", "Ir 3.13 2.71 8.62", "Ir 5.48 4.07 8.62"]}, "run_times": ["r²SCAN+rVV10 relaxation of the starting surface in our DFT code, with other functionals' single points (60 atoms): 1,848 s on 16 vCPUs (AMD EPYC).", "r²SCAN+rVV10 relaxations of a gas in our DFT code, with other functionals' single points, 5 runs (1 to 2 atoms): 29 to 1,211 s each on 8 vCPUs (AMD EPYC).", "relaxations with the treatment undone, on the learned potential PET-MAD-S (1.6): 31 s on 32 vCPUs (Intel Xeon).", "r²SCAN+rVV10 relaxations of the surfaces that products leave behind, in our DFT code, with other functionals' single points, 2 runs (59 to 60 atoms): 1,747 to 1,892 s each on 32 vCPUs (Intel Xeon).", "basin hopping on the learned potentials PET-MAD-XS and PET-MAD-S (1.6), 2 runs (61 atoms): 676 to 814 s each on 16 vCPUs (Intel Xeon).", "r²SCAN+rVV10 relaxations of a coverage's candidates in our DFT code, with other functionals' single points (61 atoms): 6,560 s on 32 vCPUs (Intel Xeon).", "relaxations with a learned potential, and not DFT (61 atoms): 1 s on one shared H100."]}